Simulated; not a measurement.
{"formula": "Zr6MnTe2", "space_group": "P-62m", "property": "optical response and colour of a metal", "method": {"name": "r²SCAN", "program": "dft", "known_error": "In our tests on 21 metals, its reflectance near 633 nm missed the measured one by 4 percentage points in the median, but by 19 to 28 in copper, TiN and AuAl₂, and in an earlier test by 38 in VN."}, "notes": ["The spectrum is that of independent particles, without local fields or spin–orbit coupling. The free electrons' damping isn't calculated, but taken as 0.1 eV. The transitions between bands are smeared by 0.1 eV, and their lifetimes, which would smooth peaks and dips, are left out.", "A reflectance is a flat surface's at normal incidence, and the colour is that of its mirror reflection in daylight. They and ε are means over polarisations. The film is free-standing and has that mean ε, and the sunlight is AM1.5G. The sphere is far smaller than the wavelength, and a value for a range is a mean over photon energy.", "These are the figures of the magnetic order that is given, and can change much with that order. The plasma energy and colour can be far off if the moments are false.", "The lowest plasmon is taken as the first energy at which ε₁ rises through zero with an ε₂ under 2, or under 5 if that zero is sharp. The strongest peak of energy loss can lie far higher. Over 8 eV ε₁ often grazes zero, so the plasmon can be many eV wide, and another zero could have counted. Its energy hasn't been tested against measurement.", "The remaining notes are on the crystal's structure and ground state.", "r²SCAN can give a metal moments that are too large, or that the real one lacks, and can choose the wrong order."], "structure": {"cell": {"a": 7.752, "c": 3.738}, "sites": [["Zr", "3f", 0.4085, 0, 0], ["Zr", "3g", 0.7588, 0, 0.5], ["Mn", "1a", 0, 0, 0], ["Te", "2d", "1/3", "2/3", 0.5]], "relaxed_in": "r²SCAN", "starting_structure": "a calculated one from the Materials Project"}, "values": {"unscreened_plasma_energy_of_free_electrons_eV": 2.49, "least_unscreened_plasma_energy_over_polarisations_eV": 1.59, "polarisation_of_plasmon_and_onset": "along c", "lowest_plasmon_eV": 17.65, "interband_onset_eV": null, "reflectance_percent": {"450 nm": 48, "550 nm": 54, "633 nm": 56, "650 nm": 55}, "permittivity_at_633_nm": {"ε1": 1.4, "ε2": 24}, "interband_ε2": {"0.5 eV": 61, "0.75 eV": 47, "1 eV": 37, "1.25 eV": 34, "1.5 eV": 31, "2 eV": 24, "3 eV": 14, "5 eV": 9.0}, "colour_CIELAB": {"L*": 79, "a*": 0, "b*": 5, "C*": 5}, "sunlight_absorbed_by_an_opaque_piece_percent": 43, "daylight_through_a_10_nm_film_percent": 22, "width_of_hyperbolic_range_eV": 0.0, "absorption_of_a_small_sphere_in_water_um2_per_um3": {"400 to 700 nm": 14, "700 to 1350 nm": 4.4}, "mean_interband_ε2_from_800_to_2500_nm": 40}, "ground_state": {"method": "r²SCAN", "program": "dft", "energy_above_hull_meV_per_atom": 0, "magnetic_order": "ferromagnetic"}, "notes_on_the_results": {"notes": ["The free electrons' plasma energy is 2.49 eV (1.6 across c and 3.7 along c). The plasmon is given for light polarised along c, where the crystal conducts best. That polarisation's ε₁ first rises through zero at 0.94 eV, but with an ε₂ of 37 that is too damped to count as a plasmon. The lowest zero that is sharp, or has little loss, is the plasmon at 17.65 eV.", "For light polarised along c, the ε₂ of the transitions between bands is already over 1 at 0.3 eV, the lowest energy that is looked at, so no onset is given. A clear window, in which it stays under 1 just above the plasmon, is looked for only where the plasmon lies under 5 eV.", "At 633 nm, by axis, ε is 3.2 + 23i across c and −2.2 + 26i along c. Depending on the polarisation, it reflects 54% across c and 60% along c, a contrast of 6 points.", "The absorption of a small sphere of it in water has no strong, clear peak between 0.5 and 5 eV, but rises to 55 μm² per μm³ by 5 eV. The sphere's plasmon needs ε₁ near −3.5 and a small ε₂.", "From 1.52 eV to 3.26 eV, ε₁ is negative for one polarisation and positive for another, and that is the widest of several such stretches. But to count as hyperbolic it has to be larger in size than ε₂ in both, and no such range is 0.05 eV wide. Within that stretch it comes nearest at 2.75 eV, where ε is 2.0 + 15i across c and −1.8 + 14i along c."]}, "run_times": {"this_property": ["r²SCAN single point with independent-particle optics (9 atoms, 624 k-points, 153 bands, k·p interpolation between the k-points, spin-polarised): 4.3 min on 4 vCPUs (AMD EPYC)."]}}